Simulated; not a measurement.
{"formula": "Sc5Mo2C7", "space_group": "Cmmm", "property": "Bader charges", "method": {"name": "r²SCAN, with Bader's analysis of the density", "program": "our DFT code", "known_error": "In our tests on over 100 crystals, our DFT code's and VASP's mean charges of an element differed by 0.01 e in the median, and by about 0.3 e at most, in perchlorates, where our DFT code's match a calculation with all the electrons."}, "notes": ["Sites are numbered by element in the order of the structure's list, and are given only where an element's atoms differ by 0.05 e or more.", "A Bader charge is not an oxidation state: in a salt it's usually smaller, and in an alloy it also counts how the atoms share the space.", "Our own script averages the atoms' charges, and gives any maximum of the density on a bond between two like atoms of a non-metal or metalloid to those atoms.", "Electrons between the atoms, as in an electride, count as an atom's unless the density has a maximum there."], "structure": {"cell": {"a": 7.879, "b": 13.838, "c": 3.227}, "sites": [["Sc", "2a", 0, 0, 0], ["Sc", "8q", 0.2101, 0.3722, 0.5], ["Mo", "4i", 0, 0.2126, 0], ["C", "2b", 0.5, 0, 0], ["C", "4e", 0.25, 0.25, 0], ["C", "4g", 0.3296, 0, 0], ["C", "4j", 0, 0.1171, 0.5]], "relaxed_in": "r²SCAN", "starting_structure": "a calculated one, made by putting other elements into a structure from the Materials Project or the Crystallography Open Database and relaxing it with the learned potential PET-OMat"}, "values": {"mean_charges_e": {"Sc": 1.67, "Mo": 0.85, "C": -1.44}, "charges_of_unlike_sites_e": {"Sc1": 1.73, "Sc2": 1.66, "C1": -0.96, "C2": -1.81, "C3": -0.93, "C4": -1.81}, "mean_basin_volumes_Å3": {"Sc": 10.2, "Mo": 16.2, "C": 13.2}}, "ground_state": {"method": "r²SCAN", "program": "our DFT code", "energy_above_hull_meV_per_atom": 0, "magnetic_order": "none"}, "run_times": {"this_property": ["Our DFT code, r²SCAN single point with Bader charges (14 atoms, 520 k-points): 11 s on 16 vCPUs (AMD EPYC)."]}}